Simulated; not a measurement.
{"material": "Cd(0001) on Hf-ended SrHfO₃(010) (orthorhombic perovskite structure)", "family": "metal films on oxides and halides", "design": {"metal": "Cd(0001)", "substrate": "SrHfO3(010):Hf"}, "interface": "Cd(0001) on Hf-ended SrHfO₃(010) (orthorhombic perovskite structure)", "metal_structure": "hcp", "model": "A clean film on a clean face, at 0 K. It is strained to a common cell with at least six of its atoms to a layer, and never to a smaller one or a multiple of that, even where the two lattices match, so it usually meets the face at many different sites. The work of adhesion is the work to part them, or twice the metal's surface energy if that is less. The contact angle follows from it by the Young–Dupré equation.", "method": "r²SCAN+rVV10 with PAW at 450 eV, in the DFT code. The learned potential PET-MAD searched for the face's reconstruction and the film's placing, and DFT relaxed the lowest that it found, with the ceramic's lower half held and the film's outer layers rigid. There is no dipole correction. Each material's crystal and surface energy, and an insulator's band edges, were calculated once beforehand, and aren't among this design's timed runs.", "check_against_measurements": {"summary": "The work of adhesion was compared with published wetting, mostly read at second hand (Harding 1970, Ogino 1973, Li 1992, Gladkikh 2015, and others). Nearly all is of liquid drops, whose works were divided by 0.78, the median ratio of the liquids' measured tensions to the calculated surface energies. On 46 pairs, changes were 0.73 J/m² off, against 0.84 for predicting none, but changes of substrate alone were no better than predicting none, and Fe, Co and Ni on silica came out about 1 J/m² too low. So the least change is supported only for a change of metal. A single contact angle, fitted to all pairs, does better, at 0.60. Pairs that reacted in the laboratory were left out, though some are allowed here, such as Ti on MgO. The angle was not scored, and the height and the barrier are unchecked. Three pairs that were found later, on Y₂O₃ and BaTiO₃, were missed by 0.4 to 0.6 J/m², and leave those figures nearly as they are. Only 16 of the listed crystals were compared, so the rest are unchecked, as are films of Sb, Bi and compounds.", "properties": {"work of adhesion": {"bar": "missed, with an error in a change of 0.73 J/m² where at most 0.45 was allowed, and 73% of signs right where 80% were needed", "least_change_taken_as_resolved": "0.8 J/m²"}}, "failed": {"a work of adhesion's change between two substrates": "an error in a change of 0.68 J/m², against a bar of 0.45 and 0.60 for predicting no change"}}, "warnings": ["This face's ending names its highest atoms, or an ionic crystal's highest cation, which needn't make up its whole outer plane."], "work_of_adhesion_J_per_m2": 0.73, "work_to_part_J_per_m2": 0.73, "work_to_part_before_sides_relax_J_per_m2": 0.88, "work_to_part_by_PET_MAD_J_per_m2": 0.3, "given_back_as_sides_relax_J_per_m2": {"film": 0.07, "ceramic": 0.08}, "contact_angle_degrees": 54, "metal_surface_energy_J_per_m2": 0.46, "ceramic_surface_energy_mean_of_both_faces_J_per_m2": 1.52, "first_layer_above_highest_ceramic_atom_angstrom": 2.63, "first_layer_to_nearest_ceramic_atom": {"Cd–Sr": {"least_angstrom": 4.46, "mean_angstrom": 5.09, "film_atoms": 13, "film_atoms_near_the_least": 4, "near_means_within_angstrom": 0.35}, "Cd–O": {"least_angstrom": 2.4, "mean_angstrom": 3.13, "film_atoms": 13, "film_atoms_near_the_least": 5, "near_means_within_angstrom": 0.35}, "Cd–Hf": {"least_angstrom": 3.25, "mean_angstrom": 3.42, "film_atoms": 13, "film_atoms_near_the_least": 12, "near_means_within_angstrom": 0.35}}, "in_the_top_angstrom_of_a_cell_of_the_bare_face": "4 O and 2 Hf", "area_angstrom2": 99.8, "film_principal_strains": [0.0604, -0.0517], "angle_as_laid_between_film_shortest_in_plane_bond_and_face_shortest_repeat_degrees": 8.2, "k_mesh": [3, 2, 1], "electron_barrier_with_HSE06_edges_eV": 2.32, "ceramic_HSE06_gap_on_its_mesh_eV": 5.88, "barrier_range_over_the_middle_atoms_eV": 0.42, "barrier_definition": "The bulk's HSE06 conduction edge, lined up on the electrostatic potential at the slab's middle atoms, less the slab's r²SCAN+rVV10 Fermi level. The range is the span of those atoms' line-ups. That span is between single sites of a thin, relaxed slab, and isn't the mean's error. In 173 test designs the innermost atoms alone moved the mean by at most about 0.25 eV.", "bulk_HSE06_and_r2SCAN_edges_seconds_on_16_CPUs": 79, "crystals": ["SrHfO₃ is indexed in Pnma, with a = 5.781 Å, b = 8.139 Å, c = 5.754 Å, as DFT relaxed it. It started from the Materials Project's entry mp-3378, which PET-MAD relaxed first."], "structure_relaxed_by_PET_MAD": {"cell_angstrom": [[5.754, 5.781, 0.0], [-11.507, 5.781, 0.0], [0.0, 0.0, 28.707]], "elements": ["Sr", "Sr", "Sr", "Sr", "Sr", "Sr", "O", "O", "O", "O", "O", "O", "O", "O", "O", "O", "O", "O", "Hf", "Hf", "Hf", "Hf", "Hf", "Hf", "O", "O", "O", "O", "O", "O", "Sr", "Sr", "Sr", "Sr", "Sr", "Sr", "O", "O", "O", "O", "O", "O", "O", "O", "O", "O", "O", "O", "Hf", "Hf", "Hf", "Hf", "Hf", "Hf", "O", "O", "O", "O", "O", "O", "Cd", "Cd", "Cd", "Cd", "Cd", "Cd", "Cd", "Cd", "Cd", "Cd", "Cd", "Cd", "Cd", "Cd", "Cd", "Cd", "Cd", "Cd", "Cd", "Cd", "Cd", "Cd", "Cd", "Cd", "Cd", "Cd", "Cd", "Cd", "Cd", "Cd", "Cd", "Cd", "Cd", "Cd", "Cd", "Cd", "Cd", "Cd", "Cd", "Cd", "Cd", "Cd", "Cd", "Cd", "Cd", "Cd", "Cd", "Cd", "Cd", "Cd", "Cd", "Cd"], "positions_angstrom": [[-5.853, 11.34, 5.641], [-0.099, 5.559, 5.641], [-5.853, 5.559, 5.641], [-2.777, 8.449, 5.642], [-8.531, 8.449, 5.642], [-2.777, 2.668, 5.642], [-0.382, 8.822, 5.5], [-6.136, 8.822, 5.5], [-0.382, 3.041, 5.5], [-2.494, 5.931, 5.5], [-8.248, 5.931, 5.5], [3.26, 5.931, 5.5], [-4.088, 9.878, 7.228], [1.665, 4.096, 7.228], [-4.088, 4.096, 7.228], [-4.542, 6.987, 7.228], [-10.296, 6.987, 7.228], [1.212, 6.987, 7.228], [-2.884, 5.756, 7.483], [-8.638, 5.756, 7.483], [2.87, 5.756, 7.483], [-5.747, 8.646, 7.483], [0.007, 2.865, 7.483], [0.007, 8.646, 7.483], [-7.004, 4.524, 7.822], [-7.004, 10.305, 7.822], [-1.251, 4.524, 7.822], [-1.626, 7.414, 7.822], [-7.38, 7.414, 7.822], [-1.626, 1.633, 7.822], [-2.815, 8.784, 9.659], [2.907, 2.998, 9.684], [-2.826, 2.983, 9.669], [-0.029, 5.894, 9.682], [-5.798, 5.893, 9.668], [-0.08, 0.12, 9.646], [-9.047, 5.716, 9.606], [2.524, 5.802, 9.583], [-3.274, 5.757, 9.573], [-5.346, 8.62, 9.591], [0.38, 2.759, 9.571], [-5.361, 2.81, 9.585], [-1.528, 7.314, 11.276], [-7.275, 7.298, 11.264], [-1.513, 1.521, 11.315], [-7.094, 4.425, 11.287], [4.41, 4.412, 11.288], [-1.352, 4.418, 11.244], [-5.731, 8.681, 11.531], [0.024, 2.919, 11.52], [-5.714, 2.923, 11.533], [-2.903, 5.801, 11.516], [-8.665, 5.799, 11.549], [2.843, 5.792, 11.545], [-4.496, 7.04, 11.845], [1.359, 1.366, 11.905], [1.286, 7.082, 11.882], [-4.132, 9.92, 11.885], [1.561, 4.218, 11.656], [-4.138, 4.175, 11.771], [-4.103, 13.668, 14.3], [-5.526, 11.063, 14.914], [-1.076, 14.228, 14.904], [-5.954, 15.892, 14.776], [-7.331, 13.285, 14.657], [-2.914, 16.401, 15.001], [-9.112, 15.535, 14.464], [-10.418, 12.794, 14.304], [-10.755, 17.929, 14.268], [-12.056, 15.118, 14.931], [-7.73, 18.217, 14.866], [-13.8, 17.362, 15.077], [-15.017, 14.848, 14.164], [-4.428, 15.284, 17.587], [-5.733, 12.649, 17.564], [-1.3, 15.736, 17.683], [-6.164, 17.534, 17.548], [-7.516, 14.855, 17.521], [-8.828, 12.19, 17.661], [-9.278, 17.074, 17.522], [-10.563, 14.403, 17.547], [-11.004, 19.304, 17.537], [-12.329, 16.635, 17.663], [-13.711, 13.965, 17.596], [-2.635, 13.085, 17.693], [-15.473, 16.182, 17.597], [-4.143, 13.764, 20.422], [-5.471, 11.096, 20.422], [-1.045, 14.208, 20.422], [-5.913, 15.987, 20.422], [-7.241, 13.319, 20.422], [-2.815, 16.432, 20.422], [-9.012, 15.543, 20.422], [-10.339, 12.874, 20.422], [-10.782, 17.766, 20.422], [-12.11, 15.098, 20.422], [-7.684, 18.211, 20.422], [-13.88, 17.321, 20.422], [-15.208, 14.653, 20.422], [-4.29, 15.394, 23.207], [-5.618, 12.726, 23.207], [-1.192, 15.839, 23.207], [-6.061, 17.618, 23.207], [-7.389, 14.95, 23.207], [-8.716, 12.282, 23.207], [-9.159, 17.173, 23.207], [-10.487, 14.505, 23.207], [-10.929, 19.397, 23.207], [-12.257, 16.728, 23.207], [-13.585, 14.06, 23.207], [-2.52, 13.171, 23.207], [-15.355, 16.284, 23.207]]}, "structure_relaxed_by_DFT": {"cell_angstrom": [[5.754, 5.781, 0.0], [-11.507, 5.781, 0.0], [0.0, 0.0, 28.707]], "elements": ["Sr", "Sr", "Sr", "Sr", "Sr", "Sr", "O", "O", "O", "O", "O", "O", "O", "O", "O", "O", "O", "O", "Hf", "Hf", "Hf", "Hf", "Hf", "Hf", "O", "O", "O", "O", "O", "O", "Sr", "Sr", "Sr", "Sr", "Sr", "Sr", "O", "O", "O", "O", "O", "O", "O", "O", "O", "O", "O", "O", "Hf", "Hf", "Hf", "Hf", "Hf", "Hf", "O", "O", "O", "O", "O", "O", "Cd", "Cd", "Cd", "Cd", "Cd", "Cd", "Cd", "Cd", "Cd", "Cd", "Cd", "Cd", "Cd", "Cd", "Cd", "Cd", "Cd", "Cd", "Cd", "Cd", "Cd", "Cd", "Cd", "Cd", "Cd", "Cd", "Cd", "Cd", "Cd", "Cd", "Cd", "Cd", "Cd", "Cd", "Cd", "Cd", "Cd", "Cd", "Cd", "Cd", "Cd", "Cd", "Cd", "Cd", "Cd", "Cd", "Cd", "Cd", "Cd", "Cd", "Cd", "Cd"], "positions_angstrom": [[-5.853, 11.34, 5.641], [-0.099, 5.559, 5.641], [-5.853, 5.559, 5.641], [-2.777, 8.449, 5.642], [-8.531, 8.449, 5.642], [-2.777, 2.668, 5.642], [-0.382, 8.822, 5.5], [-6.136, 8.822, 5.5], [-0.382, 3.041, 5.5], [-2.494, 5.931, 5.5], [-8.248, 5.931, 5.5], [3.26, 5.931, 5.5], [-4.088, 9.878, 7.228], [1.665, 4.096, 7.228], [-4.088, 4.096, 7.228], [-4.542, 6.987, 7.228], [-10.296, 6.987, 7.228], [1.212, 6.987, 7.228], [-2.884, 5.756, 7.483], [-8.638, 5.756, 7.483], [2.87, 5.756, 7.483], [-5.747, 8.646, 7.483], [0.007, 2.865, 7.483], [0.007, 8.646, 7.483], [-7.004, 4.524, 7.822], [-7.004, 10.305, 7.822], [-1.251, 4.524, 7.822], [-1.626, 7.414, 7.822], [-7.38, 7.414, 7.822], [-1.626, 1.633, 7.822], [-2.821, 8.797, 9.636], [2.9, 2.998, 9.666], [-2.827, 2.983, 9.649], [-0.005, 5.897, 9.663], [-5.792, 5.91, 9.637], [-0.068, 0.128, 9.624], [-9.044, 5.722, 9.591], [2.531, 5.814, 9.568], [-3.277, 5.754, 9.56], [-5.347, 8.63, 9.577], [0.375, 2.771, 9.556], [-5.352, 2.839, 9.576], [-1.513, 7.324, 11.253], [-7.266, 7.302, 11.237], [-1.502, 1.525, 11.297], [-7.084, 4.434, 11.242], [4.413, 4.418, 11.248], [-1.351, 4.424, 11.203], [-5.74, 8.691, 11.52], [0.019, 2.933, 11.505], [-5.718, 2.936, 11.521], [-2.878, 5.814, 11.494], [-8.642, 5.803, 11.535], [2.863, 5.793, 11.532], [-4.486, 7.044, 11.79], [1.376, 1.381, 11.842], [1.307, 7.099, 11.819], [-4.123, 9.923, 11.844], [1.555, 4.237, 11.613], [-4.121, 4.178, 11.792], [-3.979, 13.768, 14.137], [-5.413, 11.142, 14.634], [-0.958, 14.278, 14.742], [-5.895, 15.936, 14.575], [-7.244, 13.324, 14.481], [-2.806, 16.443, 14.772], [-9.077, 15.507, 14.215], [-10.38, 12.813, 14.212], [-10.747, 17.898, 14.137], [-12.04, 15.115, 14.751], [-7.711, 18.19, 14.635], [-13.756, 17.386, 14.813], [-14.982, 14.819, 14.046], [-4.434, 15.325, 17.343], [-5.758, 12.688, 17.324], [-1.319, 15.784, 17.396], [-6.2, 17.555, 17.327], [-7.55, 14.896, 17.283], [-8.853, 12.232, 17.395], [-9.338, 17.088, 17.237], [-10.606, 14.429, 17.364], [-11.049, 19.327, 17.375], [-12.392, 16.648, 17.41], [-13.764, 13.975, 17.341], [-2.657, 13.12, 17.414], [-15.505, 16.216, 17.321], [-4.191, 13.736, 20.049], [-5.518, 11.068, 20.049], [-1.092, 14.181, 20.049], [-5.961, 15.96, 20.049], [-7.289, 13.291, 20.049], [-2.863, 16.404, 20.049], [-9.059, 15.515, 20.049], [-10.387, 12.847, 20.049], [-10.83, 17.738, 20.049], [-12.157, 15.07, 20.049], [-7.731, 18.183, 20.049], [-13.928, 17.294, 20.049], [-15.256, 14.626, 20.049], [-4.338, 15.367, 22.834], [-5.666, 12.698, 22.834], [-1.24, 15.811, 22.834], [-6.109, 17.59, 22.834], [-7.436, 14.922, 22.834], [-8.764, 12.254, 22.834], [-9.207, 17.145, 22.834], [-10.534, 14.477, 22.834], [-10.977, 19.369, 22.834], [-12.305, 16.701, 22.834], [-13.633, 14.033, 22.834], [-2.568, 13.143, 22.834], [-15.403, 16.256, 22.834]]}, "run_times": ["search of a film's placings with PET-MAD (112 atoms): 82 s on 16 vCPUs (AMD EPYC).", "r²SCAN+rVV10 relaxation of a slab, 5 runs (52 to 112 atoms): 59 to 517 s each on 16 vCPUs (AMD EPYC).", "r²SCAN+rVV10 levels of a slab (112 atoms): 92 s on 16 vCPUs (AMD EPYC)."]}